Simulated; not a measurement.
{"formula": "Cs2ZrI2Br4", "space_group": "I4/mmm", "property": "spin–orbit splittings at the band edges", "method": {"name": "r²SCAN with spin–orbit coupling", "program": "dft", "known_error": "In our tests on 11 semiconductors with no atom heavier than tellurium, r²SCAN's split-off energies were typically 5% under the measured ones (in Carrier and Wei, arXiv:cond-mat/0403409), while its gaps are usually too narrow, and its spin splittings have had only one test against measurement (Sakano et al., arXiv:1205.3005)."}, "notes": ["The bands, and so the gap, were made self-consistent with spin–orbit coupling, with no atom moved.", "The crystal has an inversion, which with time reversal keeps every level twofold, so no band's spins are split.", "Coordinates of k are in the reciprocal axes of the conventional cell.", "The remaining notes are on the crystal's structure and ground state.", "The gap of a halide in r²SCAN+rVV10 is typically 25 to 35% too narrow, by our tests.", "With spin–orbit coupling a gap in r²SCAN+rVV10 is usually too narrow, so it needn't be nearer the real one than the gap without."], "values": {"r²SCAN_gap_without_the_coupling_eV": 2.48, "r²SCAN_gap_with_the_coupling_eV": 2.26, "valence_top_at": "Γ", "conduction_bottom_at": "zone-boundary point k = (0.5, 0.5, 0)", "valence_spin_splitting_meV": 0, "valence_spin_splitting_coefficient_α_eV_Å": 0, "conduction_spin_splitting_meV": 0, "conduction_spin_splitting_coefficient_α_eV_Å": 0}, "structure": {"cell": {"a": 7.865, "c": 11.05}, "sites": [["Cs", "4d", 0, 0.5, 0.25], ["Zr", "2a", 0, 0, 0], ["I", "4e", 0, 0, 0.2602], ["Br", "8h", 0.2362, 0.2362, 0]], "relaxed_in": "r²SCAN+rVV10", "starting_structure": "a calculated one from the Alexandria database"}, "ground_state": {"method": "r²SCAN+rVV10", "program": "dft", "energy_above_hull_meV_per_atom": 7, "magnetic_order": "none"}, "notes_on_the_results": {"notes": ["Without the coupling, neither edge is a threefold level that lies clear of the other bands, so no split-off energy is given."]}, "run_times": {"this_property": ["r²SCAN single point, 2 runs (9 atoms): 7 s (3×3×3 k-mesh) and 10 s (5×5×5 k-mesh) on 4 vCPUs (AMD EPYC).", "r²SCAN single point with band energies, 2 runs (9 atoms, 3×3×3 k-mesh): 6 s (bands at 7 k-points) and 11 s (bands at 30 k-points) on 4 vCPUs (AMD EPYC).", "r²SCAN+SOC single point with band energies (9 atoms, 3×3×3 k-mesh, with a search for the band edges over many further k-points): 7 s on 16 vCPUs (AMD EPYC).", "Together these used 4.1 vCPU-minutes."]}}